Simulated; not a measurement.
{"formula": "C17H11Cl2CuHgN5", "space_group": "P-1", "property": "orbital make-up of the electronic states", "method": {"name": "r²SCAN+rVV10, with Löwdin's projections of the states", "program": "our DFT code", "known_error": "In our tests on 61 crystals, our DFT code and VASP agreed within 0.05 eV on a centre and 1 point on a share nine times in ten, but another choice of orbitals often changes a share by 10 to 60% of itself, and typically moves a centre by 0.1 eV, or by 0.3 for an early metal's d and 0.7 for a metal's p."}, "notes": ["Our DFT code projects the states on free atoms' orbitals, made orthogonal by Löwdin's method, and our own script averages over energy, so counts and shares are approximate.", "A shell's centre is the mean energy of the middle 80% of its filled states, over all its element's atoms, and its marks are the means around their 10% and 90% points. Its count includes its share of the bonds, so a formally empty shell has one too.", "What a shell has below the lowest energy that is counted, as in the 2s bands of N, O and F, is left out, so its count can be short.", "Energies are from the valence-band top, and states are counted down to −12 eV, or −17 for Hg 5d. A shell may have gaps between its marks, so its centre is a mean and needn't be a level. Weight in a distant band can pull a mark far out, and the centre too.", "The shares of the highest filled and the lowest empty state are means over any states that are degenerate with them. Those within 0.3 eV can differ, since a flatter band nearby can outweigh that state.", "The rest of the states lies in shells that aren't named, such as most elements' outer s, or in no orbital, as between the atoms. Most metals' empty p shells aren't projected on, so their neighbours' counts and shares take in part of that weight.", "These states are calculated without spin–orbit coupling, which would split Hg 5d.", "The remaining notes are on the crystal's structure and ground state.", "r²SCAN binds monovalent Cu in halides too weakly against divalent Cu and the metal, by 0.3 to 0.5 eV for each Cu atom in our tests against measurement. So it makes the real CuCl, CuBr and CuI unstable, and halides with less Cu too stable.", "Without a U, the gap in r²SCAN+rVV10 of a compound with moments on an open d shell can be several times too narrow.", "r²SCAN+rVV10 can choose the wrong magnetic order, or give one to a crystal that really has none."], "caution": "The crystal's structure or ground state is in some doubt; see the notes after the results.", "values": {"filled_shells": {"Cu 3d": {"electrons_per_atom": 9.3, "centre_eV": -2.15, "lower_mark_eV": -4.1, "upper_mark_eV": -0.4}, "Hg 5d": {"electrons_per_atom": 9.8, "centre_eV": -6.24, "lower_mark_eV": -8.3, "upper_mark_eV": -4.6}, "C 2p": {"electrons_per_atom": 2.7, "centre_eV": -5.04, "lower_mark_eV": -9.7, "upper_mark_eV": -1.7}, "N 2p": {"electrons_per_atom": 3.5, "centre_eV": -4.05, "lower_mark_eV": -8.3, "upper_mark_eV": -1.9}, "H 1s": {"electrons_per_atom": 0.7, "centre_eV": -6.04, "lower_mark_eV": -10.0, "upper_mark_eV": -3.5}, "Cl 3p": {"electrons_per_atom": 5.7, "centre_eV": -1.5, "lower_mark_eV": -3.4, "upper_mark_eV": -0.4}}, "shares_within_0.3_eV_of_the_valence_band_top_percent": {"Cu 3d": 38, "Cl 3p": 28, "N 2p": 19, "C 2p": 6, "H 1s": 1, "the rest": 7}, "shares_within_0.3_eV_of_the_conduction_band_bottom_percent": {"Cu 3d": 55, "N 2p": 22, "Cl 3p": 8, "C 2p": 4, "H 1s": 1, "the rest": 10}, "shares_of_the_highest_filled_state_percent": {"Cu 3d": 36, "Cl 3p": 29, "N 2p": 20, "C 2p": 6, "H 1s": 1, "the rest": 7}, "shares_of_the_lowest_empty_state_percent": {"Cu 3d": 55, "N 2p": 22, "Cl 3p": 8, "C 2p": 4, "H 1s": 1, "the rest": 10}}, "structure": {"cell": {"a": 7.082, "b": 9.593, "c": 13.019, "alpha": 85.71, "beta": 84.24, "gamma": 86.25}, "sites": [["Cu", "2i", 0.0856, 0.2256, 0.2034], ["Hg", "2i", 0.4531, 0.8804, 0.6653], ["C", "2i", 0.0142, 0.4984, 0.7397], ["C", "2i", 0.0223, 0.3528, 0.75], ["C", "2i", 0.0583, 0.7121, 0.1584], ["C", "2i", 0.068, 0.8147, 0.5736], ["C", "2i", 0.0793, 0.5871, 0.648], ["C", "2i", 0.1485, 0.6328, 0.0806], ["C", "2i", 0.1525, 0.4876, 0.0963], ["C", "2i", 0.1699, 0.7732, 0.4833], ["C", "2i", 0.1836, 0.5383, 0.5604], ["C", "2i", 0.2305, 0.6333, 0.4773], ["C", "2i", 0.2445, 0.3853, 0.026], ["C", "2i", 0.3001, 0.1474, 0.0043], ["C", "2i", 0.3411, 0.4196, 0.9302], ["C", "2i", 0.3691, 0.0754, 0.6073], ["C", "2i", 0.3969, 0.1741, 0.9076], ["C", "2i", 0.4191, 0.3119, 0.8706], ["C", "2i", 0.4671, 0.326, 0.3091], ["N", "2i", 0.0257, 0.7245, 0.6543], ["N", "2i", 0.0683, 0.4276, 0.1833], ["N", "2i", 0.2279, 0.2501, 0.0625], ["N", "2i", 0.3223, 0.1846, 0.571], ["N", "2i", 0.4287, 0.4437, 0.2904], ["H", "2i", 0.0183, 0.9226, 0.5838], ["H", "2i", 0.0521, 0.8254, 0.1483], ["H", "2i", 0.0903, 0.2917, 0.6885], ["H", "2i", 0.2013, 0.8497, 0.4194], ["H", "2i", 0.2119, 0.6839, 0.0094], ["H", "2i", 0.2283, 0.4282, 0.5574], ["H", "2i", 0.3127, 0.5973, 0.4086], ["H", "2i", 0.2785, 0.0416, 0.0367], ["H", "2i", 0.3533, 0.5281, 0.9018], ["H", "2i", 0.4525, 0.0874, 0.8628], ["H", "2i", 0.4942, 0.3375, 0.7957], ["Cl", "2i", 0.2091, 0.8581, 0.8528], ["Cl", "2i", 0.2265, 0.0141, 0.2514]], "relaxed_in": "r²SCAN+rVV10", "starting_structure": "a measured one from the Crystallography Open Database"}, "ground_state": {"method": "r²SCAN+rVV10", "program": "our DFT code", "energy_above_hull_meV_per_atom": 278, "magnetic_order": "antiferromagnetic", "kind_of_order_is_decided_in_this_method": false}, "notes_on_the_results": {"notes": ["The remaining notes are on the crystal's structure and ground state.", "The magnetic order is undecided, since the lowest states are too close to rank with confidence. The spins lie 7.1 Å or more apart and hardly couple, so they would be paramagnetic at all but the lowest temperatures.", "The gap depends on the order: in r²SCAN+rVV10 and on the same k-points, another state, with a net moment of 1.0 μB per formula unit, has a gap that is 0.06 eV narrower."]}, "run_times": {"this_property": ["Our DFT code, r²SCAN+rVV10 single point with density of states (74 atoms, 36 k-points, 240-point k-mesh for the density of states, spin-polarised): 27 min on 16 vCPUs (Intel Xeon)."]}}